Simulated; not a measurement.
{"formula": "CaCeCuSe3", "space_group": "Cmcm", "property": "electric field gradients and quadrupole couplings", "method": {"name": "r²SCAN+rVV10", "program": "dft", "known_error": "In our tests on 74 crystals, none a known magnet or with a U, 83 quadrupole couplings lay typically 10% from the measured ones, but small ones can be far off, and in four salts with nearly degenerate d orbitals Fe's Mössbauer splittings were mostly 1.6 to 3 times too large."}, "notes": ["The gradients are for atoms at rest. Vzz is the tensor's principal value of largest size. A coupling is the size of eQVzz/h, for the isotope's tabulated quadrupole moment Q (Stone, IAEA, INDC(NDS)-0833, 2021). A site's number counts its element's sites in the structure's order.", "Spin–orbit coupling is left out, which can move the gradients at and beside Ce. In our tests it moved some heavy elements' by next to nothing, and Bi's in Bi₂Se₃ by over half.", "The gradients are those of the magnetic state, whose order, uneven filling of the orbitals or slight distortion can give a site a gradient or an asymmetry that the structure's symmetry forbids. Where it makes a site's atoms differ, the largest is given. An NQR line leaves out the hyperfine field of that order, which would split it.", "The remaining notes are on the crystal's structure and ground state.", "r²SCAN leaves the 4f electron of trivalent Ce at the Fermi level, which can make an insulator a metal. A partly filled 4f shell has several states in r²SCAN, and a calculation can end in one that is up to 0.1 eV per atom above the lowest.", "Beside the open 4f shell of trivalent Ce, Eu or Yb, the gap in r²SCAN+rVV10 usually opens at the 4f levels, and was 4 to 8 times too narrow in our tests on five oxides.", "r²SCAN+rVV10 can choose the wrong magnetic order, or give one to a crystal that really has none."], "caution": "Some of these results are doubtful; see the notes after them.", "values": {"sites": {"Ca": {"Vzz_1e21_V_per_m2": -1.65, "asymmetry": 0.32, "isotope": "43Ca", "quadrupole_coupling_size_MHz": 1.63, "highest_NQR_line_MHz": 0.346}, "Ce": {"Vzz_1e21_V_per_m2": null}, "Cu": {"Vzz_1e21_V_per_m2": -1.0, "asymmetry": 0.71, "Vzz_axis": "along c", "isotope": "63Cu", "quadrupole_coupling_size_MHz": 5.3, "highest_NQR_line_MHz": 2.87}, "Se1": {"Vzz_1e21_V_per_m2": -10.0, "asymmetry": 0.97}, "Se2": {"Vzz_1e21_V_per_m2": 10.4, "asymmetry": 0.1}}}, "structure": {"cell": {"a": 4.062, "b": 13.045, "c": 11.053}, "sites": [["Ca", "4c", 0, 0.2451, 0.25], ["Ce", "4a", 0, 0, 0], ["Cu", "4c", 0, 0.5263, 0.25], ["Se", "4c", 0, 0.9145, 0.25], ["Se", "8f", 0, 0.3527, 0.5824]], "relaxed_in": "r²SCAN+rVV10", "starting_structure": "a calculated one from the Open Quantum Materials Database"}, "ground_state": {"method": "r²SCAN+rVV10", "program": "dft", "energy_above_hull_meV_per_atom": 38, "magnetic_order": "antiferromagnetic", "kind_of_order_is_decided_in_this_method": false}, "notes_on_the_results": {"notes": ["In 10²¹ V/m², Vzz comes out as +3.32 (asymmetry 0.43) at Ce. That isn't given as a value, since the f shell may be partly filled, and this calculation can't be relied on for which of its orbitals are filled.", "By Löwdin's projections, Cu's d orbitals hold 9.79 electrons, and dxy + dx²−y² − (dxz + dyz)/2 − dz² is +0.02, with z along the axis of Vzz. These counts move charge from anions to cations, so they compare only between sites with like neighbours, and to about 0.03 electron. A positive imbalance makes Vzz more positive, but uneven p orbitals, which aren't counted, often outweigh it.", "Where the asymmetry is near 1, Vzz's sign and axis say little.", "The remaining notes are on the crystal's structure and ground state.", "The magnetic order is undecided, since the states that were compared may fill their orbitals differently."]}, "run_times": {"this_property": ["r²SCAN+rVV10 single point with electric field gradients (24 atoms, 96 k-points, spin-polarised): 29 min on 16 vCPUs (Intel Xeon).", "r²SCAN+rVV10 single point (24 atoms, 96 k-points, spin-polarised): 20 min on 16 vCPUs (Intel Xeon).", "Together these used 13 vCPU-hours."]}}